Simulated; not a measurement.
{"formula": "NbSe3", "space_group": "P2_1/m", "property": "optical response and colour of a metal", "method": {"name": "r²SCAN+rVV10", "program": "dft", "known_error": "In our tests on 21 metals, its reflectance near 633 nm missed the measured one by 4 percentage points in the median, but by 19 to 28 in copper, TiN and AuAl₂, and in an earlier test by 38 in VN."}, "notes": ["The spectrum is that of independent particles, without local fields or spin–orbit coupling. The free electrons' damping isn't calculated, but taken as 0.1 eV. The transitions between bands are smeared by 0.1 eV, and their lifetimes, which would smooth peaks and dips, are left out.", "Local fields would change ε most for light polarised perpendicular to its layers.", "The lowest plasmon is taken as the first energy at which ε₁ rises through zero with an ε₂ under 2, or under 5 if that zero is sharp. The strongest peak of energy loss can lie far higher. Over 8 eV ε₁ often grazes zero, so the plasmon can be many eV wide, and another zero could have counted. Its energy hasn't been tested against measurement.", "The remaining notes are on the crystal's structure and ground state.", "A crystal with this formula and space group has been made, but this one began from another, predicted structure, and needn't have the same arrangement of atoms."], "structure": {"cell": {"a": 5.295, "b": 3.477, "c": 9.373, "beta": 97.99}, "sites": [["Nb", "2e", 0.2095, 0.25, 0.3335], ["Se", "2e", 0.0734, 0.25, 0.8299], ["Se", "2e", 0.5891, 0.25, 0.8311], ["Se", "2e", 0.738, 0.25, 0.4514]], "relaxed_in": "r²SCAN+rVV10", "starting_structure": "a calculated one from the Alexandria database"}, "values": {"unscreened_plasma_energy_of_free_electrons_eV": 4.69, "least_unscreened_plasma_energy_over_polarisations_eV": 1.57, "polarisation_of_plasmon_and_onset": "in the direction in which the crystal conducts best", "lowest_plasmon_eV": 20.98, "interband_onset_eV": null, "reflectance_percent": {"450 nm": 36, "550 nm": 33, "633 nm": 41, "650 nm": 42}, "permittivity_at_633_nm": {"ε1": 4.1, "ε2": 5.8}, "dip_in_reflectance": {"wavelength_nm": 520, "reflectance_percent": 31}, "interband_ε2": {"0.5 eV": 12, "0.75 eV": 8.8, "1 eV": 8.1, "1.25 eV": 7.4, "1.5 eV": 6.4, "2 eV": 5.4, "3 eV": 11, "5 eV": 10}, "colour_CIELAB": {"L*": 65, "a*": 9, "b*": -1, "C*": 9}, "sunlight_absorbed_by_an_opaque_piece_percent": 56, "daylight_through_a_10_nm_film_percent": 50, "width_of_hyperbolic_range_eV": 0.76, "absorption_of_a_small_sphere_in_water_um2_per_um3": {"400 to 700 nm": 11, "700 to 1350 nm": 5.4}, "mean_interband_ε2_from_800_to_2500_nm": 7.9}, "ground_state": {"method": "r²SCAN+rVV10", "program": "dft", "energy_above_hull_meV_per_atom": 29, "magnetic_order": "none"}, "notes_on_the_results": {"notes": ["A reflectance is a flat surface's at normal incidence, and the colour is that of its mirror reflection in daylight. They and ε are means over polarisations. The film is free-standing, and the sunlight is AM1.5G. The sphere is far smaller than the wavelength, and a value for a range is a mean over photon energy. The dip is the lowest clear local minimum from 390 to 750 nm, and its place is only rough.", "The crystal is so anisotropic that the film is calculated from the whole tensor of ε, and not from its mean. The film's value is the daylight that passes through flat grains which are much wider than the wavelength, averaged over all their orientations, for unpolarised light that falls face on. A single crystal 10 nm thick would pass 46 to 54%, depending on its orientation. A film whose grains are far smaller than its thickness would pass 51%, by Bruggeman's effective medium. We haven't tested either model of the grains against a measured film, and grains of a size between them can give a value outside both.", "The free electrons' plasma energy is 4.69 eV (7.3 along a, 3.2 along b and 1.6 perpendicular to the ab plane). The plasmon is given for light polarised in the direction in which the crystal conducts best. That polarisation's ε₁ first rises through zero at 2.31 eV, but with an ε₂ of 5.6 that is too damped to count as a plasmon. The lowest zero that is sharp, or has little loss, is the plasmon at 20.98 eV.", "Up to 8 eV, the mean ε₂ of the transitions between bands has a local peak of 17 at 3.9 eV. For light polarised in the direction in which the crystal conducts best, the ε₂ of the transitions between bands is already over 1 at 0.3 eV, the lowest energy that is looked at, so no onset is given. A clear window, in which it stays under 1 just above the plasmon, is looked for only where the plasmon lies under 5 eV.", "At 633 nm, by axis, ε is −7.2 + 7.9i along a, 9.0 + 4.8i along b and 11 + 4.9i perpendicular to the ab plane. Depending on the polarisation, the reflectance runs from 29 to 63%, a contrast of 34 points.", "Between 0.5 and 5 eV, a small sphere of it in water absorbs with its most prominent peak at 2.20 eV, where its cross-section for each volume is 16 μm² per μm³ and ε is −2.4 + 5.9i for the polarisation that absorbs most. By 5 eV that cross-section has risen further, to 52. The sphere's plasmon needs ε₁ near −3.5 and a small ε₂.", "From 0.75 eV to 1.51 eV the crystal is hyperbolic: ε₁ is negative for one polarisation and positive for another, and in both larger in size than ε₂. The loss matters least at 1.04 eV, where ε is −43 + 17i along a and 9.3 + 4.1i perpendicular to the ab plane. Its lower end is set by the positive ε₁, and just beyond it ε is 4.0 + 4.2i perpendicular to the ab plane. Its upper end is set by the negative ε₁, and just beyond it ε is −13 + 13i along a. The next widest such range is from 1.67 to 1.87 eV.", "The remaining notes are on the crystal's structure and ground state.", "The crystal lies 29 meV per atom above another structure of this formula, a measured one (COD 1009037) in space group P2_1/m too but with its atoms arranged differently."]}, "run_times": {"this_property": ["r²SCAN+rVV10 single point with independent-particle optics (8 atoms, 378 k-points, 59 empty bands, k·p interpolation between the k-points): 11 min on 16 vCPUs (AMD EPYC)."]}}